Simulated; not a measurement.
{"formula": "Hf2ON2", "space_group": "P1", "property": "orbital make-up of the electronic states", "method": {"name": "r²SCAN, with Löwdin's projections of the states", "program": "our DFT code", "known_error": "In our tests on 61 crystals, our DFT code and VASP agreed within 0.05 eV on a centre and 1 point on a share nine times in ten, but another choice of orbitals often changes a share by 10 to 60% of itself, and typically moves a centre by 0.1 eV, or by 0.3 for an early metal's d and 0.7 for a metal's p."}, "notes": ["Our DFT code projects the states on free atoms' orbitals, made orthogonal by Löwdin's method, and our own script averages over energy, so counts and shares are approximate.", "A shell's centre is the mean energy of the middle 80% of its filled states, over all its element's atoms, and its marks are the means around their 10% and 90% points. Its count includes its share of the bonds, so a formally empty shell has one too.", "What a shell has below the lowest energy that is counted, as in the 2s bands of N, O and F, is left out, so its count can be short.", "Energies are from the valence-band top, and states are counted down to −12 eV. A shell may have gaps between its marks, so its centre is a mean and needn't be a level. Weight in a distant band can pull a mark far out, and the centre too.", "The shares of the highest filled and the lowest empty state are means over any states that are degenerate with them. Those within 0.3 eV can differ, since a flatter band nearby can outweigh that state.", "The rest of the states lies in shells that aren't named, such as most elements' outer s, or in no orbital, as between the atoms. Most metals' empty p shells aren't projected on, so their neighbours' counts and shares take in part of that weight.", "These states are calculated without spin–orbit coupling, which would split Hf 5d.", "The remaining notes are on the crystal's structure and ground state.", "The gap in r²SCAN is typically 20 to 30% too narrow, by our tests."], "structure": {"cell": {"a": 8.692, "b": 8.702, "c": 8.705, "alpha": 109.54, "beta": 109.41, "gamma": 109.31}, "sites": [["Hf", "1a", 0, 0, 0], ["Hf", "1a", 0.0002, 0.4879, 0.497], ["Hf", "1a", 0.032, 0.7676, 0.3163], ["Hf", "1a", 0.2169, 0.7326, 0.03], ["Hf", "1a", 0.2413, 0.5242, 0.2772], ["Hf", "1a", 0.2448, 0.0278, 0.7818], ["Hf", "1a", 0.2865, 0.3187, 0.5285], ["Hf", "1a", 0.4685, 0.2746, 0.2464], ["Hf", "1a", 0.5013, 0.0604, 0.5618], ["Hf", "1a", 0.5041, 0.552, 0.059], ["Hf", "1a", 0.5346, 0.7651, 0.8109], ["Hf", "1a", 0.7181, 0.2423, 0.0348], ["Hf", "1a", 0.7454, 0.5043, 0.7716], ["Hf", "1a", 0.7649, 0.0345, 0.2818], ["Hf", "1a", 0.7951, 0.8094, 0.5278], ["Hf", "1a", 0.9764, 0.2831, 0.7531], ["O", "1a", 0.2468, 0.0622, 0.5514], ["O", "1a", 0.2661, 0.9864, 0.016], ["O", "1a", 0.4724, 0.976, 0.7654], ["O", "1a", 0.4737, 0.8029, 0.0368], ["O", "1a", 0.5311, 0.5584, 0.3357], ["O", "1a", 0.702, 0.0085, 0.5033], ["O", "1a", 0.7346, 0.7462, 0.7268], ["O", "1a", 0.9818, 0.7715, 0.0522], ["N", "1a", 0.0165, 0.7563, 0.5538], ["N", "1a", 0.0204, 0.0654, 0.7915], ["N", "1a", 0.0254, 0.2447, 0.5177], ["N", "1a", 0.207, 0.2504, 0.2416], ["N", "1a", 0.226, 0.4827, 0.0092], ["N", "1a", 0.2884, 0.5734, 0.5521], ["N", "1a", 0.2961, 0.8005, 0.3135], ["N", "1a", 0.4857, 0.2937, 0.0072], ["N", "1a", 0.5178, 0.5204, 0.8175], ["N", "1a", 0.5227, 0.2813, 0.5074], ["N", "1a", 0.7169, 0.2603, 0.2937], ["N", "1a", 0.7607, 0.2909, 0.8215], ["N", "1a", 0.7819, 0.7835, 0.2664], ["N", "1a", 0.7899, 0.0287, 0.0453], ["N", "1a", 0.9761, 0.4908, 0.2299], ["N", "1a", 0.9912, 0.5409, 0.7499]], "relaxed_in": "r²SCAN", "starting_structure": "a calculated one from the Materials Project"}, "values": {"filled_shells": {"Hf 5d": {"electrons_per_atom": 1.9, "centre_eV": -3.4, "lower_mark_eV": -5.3, "upper_mark_eV": -1.3}, "O 2p": {"electrons_per_atom": 5.0, "centre_eV": -4.19, "lower_mark_eV": -5.5, "upper_mark_eV": -1.8}, "N 2p": {"electrons_per_atom": 4.2, "centre_eV": -2.25, "lower_mark_eV": -4.3, "upper_mark_eV": -0.6}}, "shares_within_0.3_eV_of_the_valence_band_top_percent": {"N 2p": 81, "Hf 5d": 9, "O 2p": 5, "the rest": 5}, "shares_within_0.3_eV_of_the_conduction_band_bottom_percent": {"Hf 5d": 89, "N 2p": 6, "O 2p": 2, "the rest": 3}, "shares_of_the_highest_filled_state_percent": {"N 2p": 83, "Hf 5d": 8, "O 2p": 5, "the rest": 4}, "shares_of_the_lowest_empty_state_percent": {"Hf 5d": 91, "N 2p": 5, "O 2p": 2, "the rest": 2}}, "ground_state": {"method": "r²SCAN", "program": "our DFT code", "energy_above_hull_meV_per_atom": 2, "magnetic_order": "none"}, "run_times": {"this_property": ["Our DFT code, r²SCAN single point with density of states (40 atoms, 4×4×4 k-mesh, 8×8×8 k-mesh for the density of states): 27 min on 16 vCPUs (Intel Xeon)."]}}